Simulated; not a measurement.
{"formula": "FeN", "space_group": "F-43m", "property": "vacancy", "of": {"defect": "N vacancy", "charge": 0}, "method": {"name": "r²SCAN supercell, relaxed in a fixed cell", "program": "dft", "known_error": "In 25 pure metals the vacancy's energy was 0.3 eV from the measured one on average and up to 1.1 eV off, and five vacancies other than O's in compounds with a gap were 0.2 to 1.1 eV too low; no alloy or metallic compound was checked, and of magnetic compounds only two oxides, whose O vacancies were 0.3 and 0.9 eV too high."}, "notes": ["It is in an antiferromagnetic supercell of 96 atoms that repeats every 10.4 Å.", "In the compound the chemical potential of N is at most its element's, and wherever it is lower, the vacancy costs less by as much.", "This functional tends to spread electrons that may really be localised, with a distortion and a deep level, and no starting structure was made to localise a single one.", "Only the neutral defect was calculated, though in a crystal with a gap a charged one may cost less.", "The remaining notes are on the crystal's structure and ground state.", "r²SCAN can choose the wrong magnetic order, or give one to a crystal that really has none."], "caution": "The crystal's structure or ground state is in some doubt; see the notes after the results.", "values": {"formation_energy_with_its_atom_put_in_its_element_eV": 1.86, "the_same_with_no_atom_moved_eV": 1.96, "element_as": "N₂ molecules", "change_of_net_moment_muB": null}, "structure": {"cell": {"a": 4.441}, "sites": [["Fe", "4a", 0, 0, 0], ["N", "4c", 0.25, 0.25, 0.25]], "relaxed_in": "r²SCAN", "starting_structure": "a measured one from the Crystallography Open Database"}, "ground_state": {"method": "r²SCAN", "program": "dft", "energy_above_hull_meV_per_atom": 0, "magnetic_order": "antiferromagnetic"}, "notes_on_the_results": {"notes": ["Relaxing moves the nearest atoms: 4 Fe by 0.03 Å outwards.", "It has no net moment in this cell, where both spins share an odd number of electrons equally, though a lone vacancy would have at least one unpaired. The crystal's gap in r²SCAN is 0.13 eV, and the vacancy leaves 1.0 electrons in the conduction band or near it. Electrons or holes crowd the band of so small a cell, and an estimate of that, 0.16 eV, has been taken off the energy. Even so, the vacancy's energy can lie 0.5 eV from a lone one's.", "A learned potential (PET-OMat) gave DFT its first guess, and found no other low minimum by pushing the atoms around this vacancy.", "The remaining notes are on the crystal's structure and ground state.", "Its volume ends 10% larger than in the measured structure from which it began, which is beyond the usual error.", "In its magnetic order, a distortion strains the crystal by up to 0.3%, which is averaged out in the structure that is given.", "Calculated moments can open a gap as narrow as this crystal's in one that is really a metal, as r²SCAN's do in TaSe₂, though a real gap may also be wider."]}, "run_times": {"this_property": ["The learned potential PET-OMat, relaxations of a supercell with a vacancy (95 atoms, 1 defect position): 32 s on 16 vCPUs (AMD EPYC).", "r²SCAN relaxation in a fixed cell, 2 runs (18 k-points, spin-polarised): 3.8 min (96 atoms, 4 steps) and 12 min (95 atoms, 11 steps) on 16 vCPUs (Intel Xeon).", "r²SCAN single point, 3 runs (95 atoms, spin-polarised): from 2.5 min (18 k-points) to 8.1 min (48 k-points) on 16 vCPUs (Intel Xeon), summing to 13 min.", "r²SCAN single point, 2 runs (8 atoms, spin-polarised): 28 s (216 k-points) and 46 s (576 k-points) on 4 vCPUs (Intel Xeon).", "Together these used 7.9 vCPU-hours.", "Its runs, timed or not, include those on the perfect crystal, but not any shared ones behind its element's energy."]}}